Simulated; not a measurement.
{"formula": "CaMg2WN4", "space_group": "Pmn2_1", "property": "lattice thermal conductivity", "of": {"temperature_K": 600}, "method": {"name": "the phonons' Boltzmann equation with three-phonon, four-phonon and isotope scattering, and wave-like tunnelling between branches, on forces from r²SCAN", "program": "The DFT code, phono3py 4.13 and FourPhonon 1.3, with our own scripts for the force constants", "known_error": "In our test of r²SCAN near 300 K on 44 crystals that are bonded in three dimensions, it lay typically 13% above single crystals' measured values and 50% above polycrystals', and one in ten was off by a factor of 2."}, "notes": ["Ca and Mg are ordered here on sites with like surroundings, over which a real sample may mix them at random. The conductivity is the ordered model's. Scattering by disorder is left out, so the disordered alloy's may be several times lower, above all where it mixes unlike masses.", "The conductivity is a mean over directions, for the perfect lattice as it is at 0 K, whether or not that survives to this temperature.", "The force constants were fitted to the forces in 86 randomly displaced supercells, with Born charges found by perturbation theory with r²SCAN.", "The strongest bonds set the cubic forces' share, which says little of a loosely held atom.", "The carriers' medians are weighted by the heat that each mode carries, and that of the free path needn't be the product of the other two. These medians follow whichever modes still carry the heat, so more scattering can raise them.", "Branches are counted from the lowest at each wavevector.", "The phonons' mesh has 441 wavevectors, and a listed mode's share of the heat is that of all its equivalent wavevectors together. The modes nearest Γ also stand for the longer waves that the mesh misses, so their shares, and those of the lowest frequencies, depend on the mesh.", "Tunnelling between branches is in the conductivity, and is left out of the shares of the heat and of the medians.", "An element's sites are numbered in the order in which the structure lists them.", "Wavevectors q are in the reciprocal axes of the conventional cell.", "The values leave out spin–orbit coupling.", "The remaining notes are on the crystal's structure and ground state.", "The gap in r²SCAN is typically 20 to 30% too narrow, by our tests."], "values": {"conductivity_W_per_m_K": 7.9, "conductivity_by_axis_W_per_m_K": {"a": 9.8, "b": 6.0, "c": 7.8}, "isotopically_pure_conductivity_W_per_m_K": 8.0, "conductivity_in_100_nm_grains_W_per_m_K": 5.0, "conductivity_by_axis_within_one_100_nm_grain_W_per_m_K": {"a": 6.1, "b": 3.6, "c": 5.3}, "frequency_below_which_heat_is_carried_in_100_nm_grains_cm-1": {"50%": 85, "90%": 249}, "percent_of_heat_by_the_lowest_three_branches_in_100_nm_grains": 63, "lattice_thermal_diffusivity_mm2_per_s": 2.9, "isochoric_heat_capacity_MJ_per_m3_K": 2.69, "heat_carriers": {"median_free_path_nm": 46, "median_speed_km_per_s": 3.2, "median_lifetime_ps": 12, "percent_of_heat_capacity_that_carries_half_the_heat": 0.74}, "frequency_below_which_heat_is_carried_cm-1": {"50%": 61, "90%": 203}, "percent_of_heat_by_frequency_cm-1": {"0 to 50": 36, "50 to 100": 39, "100 to 150": 10, "150 to 200": 5, "200 to 250": 4, "250 to 300": 3, "over 300": 3}, "percent_of_heat_by_branch": {"1": 24, "2": 31, "3": 21, "4": 4, "5": 3, "6": 1, "7 to 48": 15}, "modes_that_carry_the_most_heat": [{"branch": 2, "at": "q = (1/7, 0, 0)", "equivalent_wavevectors": 2, "frequency_cm-1": 26, "speed_km_per_s": 4.0, "lifetime_ps": 130, "percent_of_heat": 3.7}, {"branch": 3, "at": "q = (1/7, 0, 0)", "equivalent_wavevectors": 2, "frequency_cm-1": 42, "speed_km_per_s": 6.2, "lifetime_ps": 40, "percent_of_heat": 2.7}, {"branch": 2, "at": "q = (0, 0, 1/9)", "equivalent_wavevectors": 2, "frequency_cm-1": 26, "speed_km_per_s": 3.7, "lifetime_ps": 100, "percent_of_heat": 2.7}, {"branch": 1, "at": "q = (1/7, 0, 0)", "equivalent_wavevectors": 2, "frequency_cm-1": 22, "speed_km_per_s": 3.4, "lifetime_ps": 120, "percent_of_heat": 2.5}, {"branch": 3, "at": "q = (1/7, 1/7, 1/9)", "equivalent_wavevectors": 8, "frequency_cm-1": 78, "speed_km_per_s": 5.8, "lifetime_ps": 11, "percent_of_heat": 2.4}, {"branch": 2, "at": "q = (1/7, 1/7, 0)", "equivalent_wavevectors": 4, "frequency_cm-1": 38, "speed_km_per_s": 3.5, "lifetime_ps": 53, "percent_of_heat": 2.4}, {"branch": 2, "at": "q = (0, 1/7, 0)", "equivalent_wavevectors": 2, "frequency_cm-1": 29, "speed_km_per_s": 3.5, "lifetime_ps": 76, "percent_of_heat": 2.2}, {"branch": 2, "at": "q = (0, 1/7, 1/9)", "equivalent_wavevectors": 4, "frequency_cm-1": 39, "speed_km_per_s": 3.6, "lifetime_ps": 44, "percent_of_heat": 2.1}], "heat_capacity_weighted_anharmonic_linewidth_percent_of_frequency": 2.3, "cubic_forces_at_classical_thermal_displacements_percent_of_harmonic": 21, "four_phonon_percent_of_heat_carrying_phonons_scattering": 7, "tunnelling_percent_of_conductivity": 5}, "structure": {"cell": {"a": 7.197, "b": 5.845, "c": 5.335}, "sites": [["Ca", "2a", 0, 0.1694, 0], ["Mg", "4b", 0.2469, 0.3308, 0.4832], ["W", "2a", 0, 0.8134, 0.474], ["N", "2a", 0, 0.1323, 0.5401], ["N", "2a", 0, 0.7845, 0.1272], ["N", "4b", 0.2122, 0.6686, 0.5949]], "relaxed_in": "r²SCAN", "starting_structure": "a calculated one from the Alexandria database"}, "ground_state": {"method": "r²SCAN", "program": "dft", "energy_above_hull_meV_per_atom": 1, "magnetic_order": "none"}, "notes_on_the_results": {"notes": ["The conductivity would be 7% higher without four-phonon scattering, and unchanged in the relaxation-time approximation.", "Our own correction for the longest sound waves, which phono3py's mesh samples poorly, gives 14% of the conductivity.", "The grains' walls are taken to scatter every phonon. The conductivity in grains includes 0.38 W/(m K) of tunnelling, which was calculated again with the walls' scattering added to the modes' widths. The values by axis within one grain include tunnelling.", "Tunnelling isn't calculated again for the mean values without four-phonon scattering and with one isotope of each element, but is held at 0.37 W/(m K).", "By the fitted force constants, the lowest optical mode at Γ is 112 cm⁻¹, moving the atoms mostly along a, with 59% of its kinetic energy on W, 23% on Ca and 17% on N (16% on N3); and the lowest mode of the waves that double the cell, at q = (1/2, 1/2, 0), is 76 cm⁻¹, with 57% of its kinetic energy on W, 19% on Ca and 17% on N. A mode can be low because its atoms are heavy, so these shares needn't show which atom is held most loosely.", "A separate calculation of its harmonic spectrum, by frozen waves, found no imaginary mode at its own wavevectors."]}, "run_times": {"this_property": ["Drawing of randomly displaced supercells: 3 s on 4 vCPUs (AMD EPYC).", "r²SCAN single point, 60 runs: from 8 s (80 atoms, 3 k-points) to 18 s (80 atoms, 2×2×2 k-mesh) on 16 vCPUs (AMD EPYC), summing to 12 min.", "r²SCAN single point, 30 runs: from 16 s (48 atoms, 6 k-points) to 28 s (64 atoms, 4 k-points) on 4 vCPUs (AMD EPYC), summing to 12 min.", "r²SCAN DFPT permittivity and Born charges with their ground state (16 atoms, 48 k-points, further k-points of its own for the field's response): 12 s on 16 vCPUs (AMD EPYC).", "phono3py and FourPhonon, phonon Boltzmann transport with three-phonon scattering and randomly sampled four-phonon processes, after a fit of force constants to given forces (16 atoms, 441 three-phonon q-points): 3.8 min on 16 vCPUs (AMD EPYC).", "Together these used 4.9 vCPU-hours."]}}